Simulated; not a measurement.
{"formula": "Rb2SrZn2S4", "space_group": "C2/m", "property": "orbital make-up of the electronic states", "method": {"name": "r²SCAN+rVV10, with Löwdin's projections of the states", "program": "our DFT code", "known_error": "In our tests on 61 crystals, our DFT code and VASP agreed within 0.05 eV on a centre and 1 point on a share nine times in ten, but another choice of orbitals often changes a share by 10 to 60% of itself, and typically moves a centre by 0.1 eV, or by 0.3 for an early metal's d and 0.7 for a metal's p."}, "notes": ["Our DFT code projects the states on free atoms' orbitals, made orthogonal by Löwdin's method, and our own script averages over energy, so counts and shares are approximate.", "A shell's centre is the mean energy of the middle 80% of its filled states, over all its element's atoms, and its marks are the means around their 10% and 90% points. Its count includes its share of the bonds, so a formally empty shell has one too.", "In our tests against measurement (in arXiv:1505.05245 and arXiv:2007.11150), r²SCAN put the d states of Zn and Cd 1.6 to 3.2 eV too high.", "Energies are from the valence-band top, and states are counted down to −17 eV. A shell may have gaps between its marks, so its centre is a mean and needn't be a level. Weight in a distant band can pull a mark far out, and the centre too.", "The shares of the highest filled and the lowest empty state are means over any states that are degenerate with them. Those within 0.3 eV can differ, since a flatter band nearby can outweigh that state.", "The empty d shell of Sr is projected on for the shares, and not for the counts.", "The d shell of Sr is wide enough to take in part of the neighbours' states, so its weight in the filled states can be too high.", "These states are calculated without spin–orbit coupling, which would split Rb 4p.", "The remaining notes are on the crystal's structure and ground state.", "The gap in r²SCAN+rVV10 is typically 20 to 30% too narrow, by our tests."], "caution": "Some of these results are doubtful; see the notes after them.", "structure": {"cell": {"a": 15.666, "b": 4.047, "c": 7.878, "beta": 110.77}, "sites": [["Rb", "4i", 0.1268, 0, 0.5431], ["Sr", "2a", 0, 0, 0], ["Zn", "4i", 0.3274, 0, 0.0293], ["S", "4i", 0.2086, 0, 0.1576], ["S", "4i", 0.4705, 0, 0.2397]], "relaxed_in": "r²SCAN+rVV10", "starting_structure": "a calculated one from the Alexandria database"}, "values": {"filled_shells": {"Rb 4p": {"electrons_per_atom": 6.0, "centre_eV": -10.48, "lower_mark_eV": -10.9, "upper_mark_eV": -10.3}, "Zn 3d": {"electrons_per_atom": 10.0, "centre_eV": -6.23, "lower_mark_eV": -6.4, "upper_mark_eV": -5.8}, "S 3p": {"electrons_per_atom": 5.3, "centre_eV": -1.73, "lower_mark_eV": -4.3, "upper_mark_eV": -0.5}}, "shares_within_0.3_eV_of_the_valence_band_top_percent": {"S 3p": 94, "Zn 3d": 2, "Sr 4d": 1, "the rest": 3}, "shares_within_0.3_eV_of_the_conduction_band_bottom_percent": {"S 3p": 8, "Sr 4d": 7, "the rest": 84}, "shares_of_the_highest_filled_state_percent": {"S 3p": 97, "Zn 3d": 2, "the rest": 2}, "shares_of_the_lowest_empty_state_percent": {"Sr 4d": 7, "S 3p": 4, "the rest": 88}}, "ground_state": {"method": "r²SCAN+rVV10", "program": "our DFT code", "energy_above_hull_meV_per_atom": 22, "magnetic_order": "none"}, "notes_on_the_results": {"notes": ["The highest energy at which Rb 4p holds most of the states is −10.21 eV, and the next band begins 3.70 eV above that.", "The rest of the states lies in shells that aren't named, such as most elements' outer s, or in no orbital, as between the atoms. At the conduction-band bottom it is so large that the named shells are a poor description. Most metals' empty p shells aren't projected on, so their neighbours' counts and shares take in part of that weight."]}, "run_times": {"this_property": ["Our DFT code, r²SCAN+rVV10 single point with density of states, 2 runs (9 atoms, 196 k-points, 1,568-point k-mesh for the density of states): 47 to 49 s each on 16 vCPUs (Intel Xeon).", "Of these, the runs added for the analysis of the shells (methods run: r²SCAN+rVV10) used 13 vCPU-minutes.", "Of these, the runs added for the analysis of the band edges (methods run: r²SCAN+rVV10) used 13 vCPU-minutes.", "A calculation may also rest on runs that weren't added for it."]}}